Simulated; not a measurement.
{"step": "SiCl2OCH3* → SiClOCH3* + Cl*", "face": "ZrSi₂(021)", "about": "Part of a network of reactions for the thermal atomic layer deposition of ZrSi2 on itself. The slab was cut from the crystal at rev-vdW-DF2's lattice (a = 3.698, b = 14.789, c = 3.674 Å), and is 8.9 Å thick, with its lowest 56% of atoms held and Si outermost. In rev-vdW-DF2 it had the lowest surface energy, by only 2.8%, of 36 endings of 9 low-index faces that aren't polar, each in its smallest cell, at chemical potentials midway between those of the film's equilibria with its two neighbouring solids. In rev-vdW-DF2's tests of this slab with Cl, CO and an adatom, a finer k-mesh than the energies' moved an energy of adsorption by up to 0.02 eV (1.3%), a wider cell (where the site was the same) by 0.03 eV (2.3%), and more held layers by 0.10 eV (7.1%), where the percentages are of those energies' mean size. By rev-vdW-DF2's static energies this ending would take up more Si even at the film's Si-poor limit, so a lone fragment here binds to a face that would probably be partly covered.", "method": "Plane-wave PAW DFT in our DFT code. rev-vdW-DF2 made the structures and vibrations, from starts that learned potentials proposed, and r²SCAN+rVV10, optB88-vdW and RPBE are single points on those structures. optB88-vdW is close kin to rev-vdW-DF2, so their agreement shows little, and RPBE has no dispersion, so it binds large fragments too weakly. A star marks what is adsorbed. Each fragment is alone in its cell on a clean face, where a film that grows is crowded and rough. Energies are electronic, with no zero-point energy unless they say so. The slab is Zr18Si36, with its lowest 30 atoms held, in a cell of 0.92 nm² by 25 Å, with a dipole correction. Its k-mesh is 2×2 shifted for structures and 3×3 for energies, which are extrapolated from a Gaussian smearing of 0.2 eV. Each energy had a search for lower electronic states. rev-vdW-DF2's also tested for a magnet, and the other methods have spin only where it found one. Wavenumbers are with the slab held still, so by the reduced mass the stretch of a bond to one of its atoms is too low, by up to about half where that atom is much the lighter. Reactants and products are each at their lowest found, and apart, from runs that aren't among those timed here. Atoms count as bonded within 1.22 times the sum of their covalent radii plus 0.1 Å, and hollows of different stacking aren't told apart.", "search": "The learned potential PET-MAD began 18 scans and 40 guesses with the bonds half made, and refined the lowest, which it also tried at 24 other places. Another learned potential climbed from 32 copies of the lowest tops. DFT tried 2 of the lowest paths, and a lower one may exist. Moves between sites and conformers are taken to be faster than the step. One calculator jumped between all these structures, which is the likely cause of any warning on its trajectory's energy.", "known_errors": ["Against 15 barriers of small molecules on Ru, Rh, Ir and NiAl, derived from measurements (three are those of functionals that match molecular beams, one of them RPBE), the mean absolute error was 0.41 eV (46% of the mean size) in rev-vdW-DF2, 0.50 (55%) in r²SCAN+rVV10, 0.35 (39%) in optB88-vdW and 0.16 (18%) in RPBE. On average rev-vdW-DF2 put the 7 from the gas 0.56 eV (77%) too low, the 5 splittings on the surface 0.29 eV (31%) too low and the 3 recombinations 0.28 eV (22%) too high. In rev-vdW-DF2, 29 differences between them of over 0.2 eV (0.87 on average) were 58% off, and 86% had the right sign. So rev-vdW-DF2 missed our pass mark (0.2 eV and 25%, with differences under 50% off and 85% right in sign). RPBE met it. Trends between faces are barely tested. No measured case had a halogen, a precursor or a large ligand, or was on Mo or a silicide.", "A random 162 steps were searched again on PET-MAD alone, about three times as hard and from another seed. In rev-vdW-DF2 its top was over 0.1 eV lower (about 14% of a typical barrier) in 24, and that much higher in 11. Only 10 of the lower ones were converged saddles that lead to the products, and those were at most 0.5 eV lower.", "As a test of the program alone, VASP made r²SCAN+rVV10 single points on the same structures for 1099 steps of smaller fragments without spin. Its barriers differed from our DFT code's by a mean 0.004 eV (0.6% of their mean size), and by at most 0.03."], "outcome": "The top is a saddle that was converged on DFT's forces, with a negative curvature along its mode. DFT relaxations from its two sides gave the structures before and after it. Those could stop at 0.05 eV/Å, so either may be a shelf and no true minimum.", "top_above_the_reactants_eV": {"r²SCAN+rVV10": 1.03, "optB88-vdW": 0.89, "RPBE": 1.02}, "reaction_energy_eV": {"rev-vdW-DF2": -0.29, "r²SCAN+rVV10": -0.33, "optB88-vdW": -0.2, "RPBE": -0.36, "range": "0.16 eV, 54% of their mean size (0.13 eV without RPBE)", "signs": "agree"}, "rates": {"about": "By transition-state theory, at kT/h over the highest in free energy of the top and the two sides, with no tunnelling, diffusion or count of equivalent paths. Where two fragments meet, a constant is per site, and is to be multiplied by both coverages. The adsorbate's atoms vibrate harmonically on a rigid slab, with imaginary modes and those under 50 cm⁻¹ raised to that, which understates the entropy of what is loosely bound.", "°C": [200, 300, 400], "forward": {"rev-vdW-DF2_zero_point_change_to_the_top_eV": -0.04, "rev-vdW-DF2_prefactor_over_the_top_at_300_°C_per_s": "2.9e+12", "log10_rate_constant_per_s": {"rev-vdW-DF2": [4.5, 5.9, 7.0], "r²SCAN+rVV10": [1.9, 3.8, 5.1], "optB88-vdW": [3.4, 5.0, 6.2], "RPBE": [2.0, 3.8, 5.2], "range": [2.6, 2.1, 1.9], "range_without_RPBE": [2.6, 2.1, 1.9]}}, "backward": {"rev-vdW-DF2_zero_point_change_to_the_top_eV": -0.01, "rev-vdW-DF2_prefactor_over_the_top_at_300_°C_per_s": "7.1e+11", "log10_rate_constant_per_s": {"rev-vdW-DF2": [0.5, 2.5, 3.9], "r²SCAN+rVV10": [-2.5, 0.0, 1.8], "optB88-vdW": [0.4, 2.4, 3.8], "RPBE": [-2.8, -0.2, 1.6], "range": [3.3, 2.7, 2.3], "range_without_RPBE": [3.0, 2.5, 2.1]}}}, "in_rev-vdW-DF2": {"apart": {"SiCl2OCH3*": "O to 1 Zr; Si to 1 Si and 1 Zr", "SiClOCH3*": "Si to 2 Si and 1 Zr", "Cl*": "Cl to 1 Si and 1 Zr"}, "along_the_path": {"before": {"eV_against_the_top_on_the_structures_mesh": -0.16, "parting_Si6–Cl7_Å": 2.19, "bonded": "O to 1 Si; Si to 1 Si and 1 Zr; Cl to 1 Zr"}, "top": {"eV_against_the_top_on_the_structures_mesh": 0.0, "parting_Si6–Cl7_Å": 2.5, "bonded": "O to 1 Si; Si to 1 Si and 1 Zr; Cl to 1 Si and 1 Zr"}, "after": {"eV_against_the_top_on_the_structures_mesh": -0.14, "parting_Si6–Cl7_Å": 3.49, "bonded": "O to 1 Si; Si to 1 Si and 1 Zr; Cl to 1 Si and 1 Zr"}}, "at_the_top": {"bonds_to_the_slab_Å": {"O5–Si(s)": [1.96], "Si6–Zr(s)": [2.63], "Si6–Si(s)": [2.79], "Cl7–Si(s)": [2.52], "Cl7–Zr(s)": [2.76]}, "own_bonds_Å": {"C1–H2": 1.1, "C1–H3": 1.1, "C1–H4": 1.1, "C1–O5": 1.46, "O5–Si6": 1.76, "Si6–Cl7": 2.5, "Si6–Cl8": 2.09}, "bader_charge_e": -0.86, "bader_charges_e": {"C1": 0.41, "H2": 0.04, "H3": 0.05, "H4": 0.06, "O5": -1.41, "Si6": 1.39, "Cl7": -0.65, "Cl8": -0.73}, "work_function_eV": {"clean": 4.95, "with_it": 4.29}, "d_band_centre_of_the_bonded_atoms_when_clean_eV": 1.31, "largest_move_of_a_slab_atom_Å": 0.38, "wavenumbers_cm-1": "82i 60 71 83 113 119 128 161 169 187 216 251 395 501 529 920 1120 1141 1400 1428 1431 2951 3036 3063", "structure_Å": "C1 0.00 0.00 2.38; H2 -0.15 -1.06 2.12; H3 1.07 0.25 2.36; H4 -0.44 0.24 3.35; O5 -0.66 0.83 1.38; Si6 -2.33 1.39 1.21; Cl7 -3.19 -0.96 1.28; Cl8 -2.88 1.74 3.20; Si(s) -0.18 0.97 -0.52; Zr(s) -2.49 2.52 -1.16; Zr(s) -4.53 -0.54 -1.10; Si(s) -2.18 -2.11 -0.72"}}, "run_times": ["a search for a fragment's poses with the learned potential PET-MAD (62 atoms): 545 s on 16 vCPUs (Intel Xeon).", "a search for a step's saddles with the learned potential PET-MAD (62 atoms): 1,010 s on 16 vCPUs (Intel Xeon).", "rev-vdW-DF2 search for a saddle and its ends in our DFT code, with the learned potential PET-MAD choosing the steps (62 atoms): 523 s on 16 vCPUs (AMD EPYC).", "rev-vdW-DF2 relaxation of a slab in our DFT code (54 atoms): 18 s on 16 vCPUs (AMD EPYC).", "rev-vdW-DF2 single point on a slab in our DFT code, with a search for lower electronic states, 3 runs (54 to 62 atoms): 11 to 124 s each on 16 vCPUs (AMD EPYC, Intel Xeon).", "r²SCAN+rVV10 single point on a slab in our DFT code, with a search for lower electronic states, 2 runs (54 to 62 atoms): 64 to 105 s each on 16 vCPUs (AMD EPYC, Intel Xeon).", "optB88-vdW single point on a slab in our DFT code, with a search for lower electronic states, 2 runs (54 to 62 atoms): 40 to 50 s each on 16 vCPUs (AMD EPYC, Intel Xeon).", "RPBE single point on a slab in our DFT code, with a search for lower electronic states, 2 runs (54 to 62 atoms): 16 to 51 s each on 16 vCPUs (AMD EPYC, Intel Xeon).", "searches for saddles and their ends with a learned potential, and not DFT (62 atoms): 25 s on one shared H100.", "rev-vdW-DF2 force constants of an adsorbate by finite differences in our DFT code, 2 runs (62 atoms): 216 to 236 s each on 16 vCPUs (AMD EPYC, Intel Xeon)."]}